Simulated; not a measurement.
{"formula": "MoAl5", "space_group": "R-3c", "property": "orbital make-up of the electronic states", "method": {"name": "r²SCAN, with Löwdin's projections of the states", "program": "our DFT code", "known_error": "In our tests on 61 crystals, our DFT code and VASP agreed within 0.05 eV on a centre and 1 point on a share nine times in ten, but another choice of orbitals often changes a share by 10 to 60% of itself, and typically moves a centre by 0.1 eV, or by 0.3 for an early metal's d and 0.7 for a metal's p."}, "notes": ["Our DFT code projects the states on free atoms' orbitals, made orthogonal by Löwdin's method, and our own script averages over energy, so counts and shares are approximate.", "A shell's centre is the mean energy of the middle 80% of its filled states, over all its element's atoms, and its marks are the means around their 10% and 90% points. Its count includes its share of the bonds, so a formally empty shell has one too.", "Energies are from the Fermi level, and states are counted down to −17 eV. A shell may have gaps between its marks, so its centre is a mean and needn't be a level. Weight in a distant band can pull a mark far out, and the centre too.", "Densities of states are of both spins, and are converged to about 5%, except beside narrow peaks and in dips. Those at the Fermi level are averaged over about 0.1 eV, so beside a steep edge they take in its tail.", "The rest of the states lies in shells that aren't named, such as most elements' outer s, or in no orbital, as between the atoms. Most metals' empty p shells aren't projected on, so their neighbours' counts and shares take in part of that weight.", "The remaining notes are on the crystal's structure and ground state.", "A real form can lie above another if it is made at high pressure or temperature. DFT can also misrank two forms, as r²SCAN puts rutile above anatase, and hcp Co above bcc."], "caution": "The crystal's structure or ground state is in some doubt; see the notes after the results.", "structure": {"cell": {"a": 4.904, "c": 26.195}, "sites": [["Mo", "6b", 0, 0, 0], ["Al", "12c", 0, 0, 0.169], ["Al", "18e", 0.344, 0, 0.25]], "relaxed_in": "r²SCAN", "starting_structure": "a measured one from the Crystallography Open Database"}, "values": {"filled_shells": {"Mo 4d": {"electrons_per_atom": 5.8, "centre_eV": -2.44, "lower_mark_eV": -5.4, "upper_mark_eV": -1.0}, "Al 3p": {"electrons_per_atom": 2.1, "centre_eV": -4.6, "lower_mark_eV": -9.0, "upper_mark_eV": -1.5}}, "states_at_the_fermi_level_per_eV_per_atom": 0.23, "mean_states_per_eV_per_atom_in_ranges_from_the_fermi_level": {"−1.5 to 0 eV": 0.3, "−0.3 to 0 eV": 0.17, "0 to 0.3 eV": 0.34, "0 to 1.5 eV": 0.4}, "shares_at_the_fermi_level_percent": {"Al 3p": 45, "Mo 4d": 40, "the rest": 14}, "states_at_the_fermi_level_per_eV_per_atom_of_its_element": {"Mo 4d": 0.56, "Al 3p": 0.12}}, "ground_state": {"method": "r²SCAN", "program": "our DFT code", "energy_above_hull_meV_per_atom": 8, "magnetic_order": "none"}, "notes_on_the_results": {"notes": ["Within 1.5 eV of the Fermi level the density of states, per eV and atom and averaged over about 0.1 eV, is highest (1.04) at the lower end of that range. Within 1.5 eV of the Fermi level it is lowest (0.13) at −0.35 eV.", "The remaining notes are on the crystal's structure and ground state.", "The crystal lies 8 meV per atom above another structure of this formula, a measured one (COD 1522874) in space group P6_322."]}, "run_times": {"this_property": ["Our DFT code, r²SCAN single point with density of states (12 atoms, 9×9×9 k-mesh, 16×16×16 k-mesh for the density of states): 16 s on 16 vCPUs (AMD EPYC)."]}}